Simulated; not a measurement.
{"film": "amorphous Ga₂O₃", "guest": "Pd", "charge": "+2", "method": "Plane-wave PAW DFT in our DFT code, at Γ, in fixed periodic cells with one added atom of the guest. Many starts were proposed by a learned potential, and r²SCAN found every structure here, with a cutoff of 330 eV, coarse grids and a held total spin. Energies are single points at those structures, with a free spin and the program's search for lower electronic states, in r²SCAN, r²SCAN+rVV10 and PBEsol at 570 eV, and in HSE06 and DD-PBE0 at 510 eV. (The cutoffs are smooth, and the program's warnings quote their upper ends, 10% higher.) Another method may prefer another site, spin or path than r²SCAN's. DD-PBE0 is PBE0 with 1/ε∞ of exact exchange, here 0.29. A full shell with a wide gap was tested for a magnetic state only in r²SCAN. There is no spin–orbit coupling, and no thermal or zero-point term. A cell's highest filled and lowest empty Kohn–Sham levels are given where they lie at the guest, shifted for its images, which can put them outside the gap.", "cells": "The film is modelled by 6 periodic cells, with no surface, which were chosen from 8 for a low energy and a wide gap. First the learned potential PET-MAD-S 1.6 quenched them from the melt at a median rate of about 50 K/ps, with springs to keep hot anions from pairing. r²SCAN, in an earlier build of our DFT code, then aged each by keeping whichever of over 100 local disturbances lowered it, and r²SCAN+rVV10 relaxed it to zero stress. This record uses 2 of them.", "check_against_measurements": "This film and charge haven't been checked. In the method's main check, which it missed, singly charged ions' barriers in SiO₂ and As₂Se₃ were about a quarter too low. Six looser comparisons were from 56% too low to 31% too high, and four disputed or doubtful measurements were missed by factors of 2 to 9.", "known_errors": "Cells' barriers scatter by a median 21% of their mean. A missed chain leaves a barrier too high, and a missed site too low. Searched twice as hard from another seed, 11 barriers under 2.8 eV moved by a mean of 7% (37% at worst). Higher ones are usually too high: 11 moved by a mean of 12% (39% at worst), mostly downwards. The RPA, at r²SCAN's structures, differed from 113 full shells' barriers by a mean of 4%, and VASP's r²SCAN from 14 barriers by 1%. In cells four times as large, 9 barriers at charge +1 moved by a mean of 1.4%, and 3 other saddles weren't found again. Real films have rarer and deeper traps, and other defects, than a few small cells do.", "film_alone": {"atoms_in_a_cell": {"Ga": 42, "O": 63}, "density_g_per_cm3": 5.33, "r²SCAN_permittivity_at_Γ_as_a_median_of_three_cells": {"static": 11.27, "optical": 3.47}, "gap_at_Γ_eV": {"r²SCAN": 2.6, "r²SCAN+rVV10": 2.55, "PBEsol": 1.95, "HSE06": 3.78, "DD-PBE0": 4.93}}, "definitions": "A cell's barrier is the highest top on the lowest chain of hops found that takes the guest from its lowest site to a site at least 10 Å away, and counts from the lowest site. The search, in r²SCAN, pulled the guest from the low sites in many directions, ran elastic bands between some of them, converged the saddles that mattered, and relaxed to both sides of each. The other methods were run only at the first site and r²SCAN's one or two highest tops, so they can miss their own highest. It's that atom's own barrier, with no field and no other defect. The charge is the whole cell's, and the barrier has no correction for its images. The film's strain energy is that of its atoms as they stand, with the guest taken away, over the untouched film. Its lasting change compares the last site with the first, each emptied and relaxed. Two of the film's atoms count as bonded up to 0.33 Å over their covalent radii's sum, unless both are Si, Ge, B or P and they share two or more N, O or C neighbours. A bond is listed as broken or made only if their distance also changes by over 0.5 Å, and a metal's contacts with metals, Si or Ge aren't listed.", "this_charge's_mean_energy_over_the_stablest_at_mid-gap_eV": {"r²SCAN": 0.0, "HSE06": 0.0}, "mean_barrier_eV": {"r²SCAN": 3.88, "r²SCAN+rVV10": 3.87, "PBEsol": 3.8, "HSE06": 4.07, "DD-PBE0": 4.11}, "methods_spread_percent_of_r²SCAN's": 8, "methods_agree_on_the_cells'_order": true, "rates": {"about": "log₁₀ of the rate a second of such a move, from each method's mean barrier, with an assumed prefactor of 10¹³ a second, no field, and the film and the charge unchanged. An error of 0.2 eV is 1.5 powers of ten at 400 °C.", "100 °C": {"r²SCAN": -39.4, "r²SCAN+rVV10": -39.3, "PBEsol": -38.3, "HSE06": -42.0, "DD-PBE0": -42.5, "r²SCAN's_slowest_and_fastest_cells": [-42.2, -36.5]}, "400 °C": {"r²SCAN": -16.0, "r²SCAN+rVV10": -16.0, "PBEsol": -15.5, "HSE06": -17.5, "DD-PBE0": -17.8, "r²SCAN's_slowest_and_fastest_cells": [-17.6, -14.5]}}, "by_cell": {"cell 1": {"search": "8 paths that a learned potential proposed, 576 pulls and 15 bands met 216 sites and 56 converged saddles, in 17,810 force calls, of which the last 3,286 gained little or nothing.", "barrier_eV": {"r²SCAN": 3.67, "r²SCAN+rVV10": 3.68, "PBEsol": 3.54, "HSE06": 3.81, "DD-PBE0": 3.81}, "r²SCAN": {"lowest_site": {"film's_bonds_changed": {"broken": {"Ga–O": 6}, "made": {"Ga–O": 3}}, "neighbours_Å": "O 1.98, O 1.99, O 2.02, O 2.08", "guest's_Bader_charge_e": 0.9, "cell's_moment_μB": 0, "highest_filled_level": {"over_the_film's_valence_edge_eV": 0.44, "share_on_the_guest": 0.64}, "film's_strain_energy_eV": 3.4, "atoms_within_3.6_Å_of_the_guest_xyz": "O -0.92 1.29 1.19; O 0.57 -1.44 -1.25; O 0.29 -1.38 1.45; O -0.49 1.41 -1.44; Ga -2.17 0.66 -1.74; Ga -0.93 2.73 -0.18; Ga 0.64 -2.83 0.19; O -2.70 -0.85 -0.82; Ga -1.03 -1.28 2.71; Ga 1.72 -0.94 -2.54; Ga -2.87 0.96 1.37; O -2.91 1.90 -0.42; O -1.17 -3.31 -0.22; O -2.76 -0.76 2.09"}, "highest_top": {"distance_from_the_lowest_site_Å": 6.0, "film's_bonds_changed_since_then": {"broken": {"Ga–O": 8}, "made": {"Ga–O": 12}}, "neighbours_Å": "O 1.94, O 1.99, O 2.35, O 2.40, Ga 2.46, O 2.60", "guest's_Bader_charge_e": 0.78, "cell's_moment_μB": 0, "highest_filled_level": {"over_the_film's_valence_edge_eV": -0.22, "share_on_the_guest": 0.48}, "lowest_empty_level": {"over_the_film's_valence_edge_eV": 1.39, "share_on_the_guest": 0.52}, "film's_strain_energy_eV": 3.76, "atoms_within_3.6_Å_of_the_guest_xyz": "O 1.66 0.93 -0.38; O 0.86 -0.44 1.75; O 0.10 0.02 -2.35; O -2.21 -0.05 0.92; Ga -2.23 0.42 -0.96; Ga 2.47 -0.57 0.43; O -1.17 1.96 -1.24; Ga 0.72 2.01 -1.84; O -2.10 -1.32 -1.42; Ga -0.09 -1.99 2.28; O -1.44 -2.44 1.11; O 2.44 -1.55 -1.27; Ga -2.22 1.45 1.95; Ga 1.89 -0.60 -2.83; Ga -1.46 -3.06 -0.71; O -0.74 1.65 2.98; O 0.32 -3.49 -0.79"}, "hops": [{"top_eV": 2.82, "top_is": "the highest point of a pull or a band, as no saddle converged", "neighbours_at_the_top_Å": "O 1.89, O 1.96, O 2.51, Ga 2.54, O 2.62", "next_site_eV": 1.19, "neighbours_there_Å": "O 1.99, O 2.02, O 2.15, O 2.30", "guest_moves_Å": 3.1, "film's_largest_move_Å": 2.3, "lesser_sites_passed": 5}, {"top_eV": 2.52, "neighbours_at_the_top_Å": "O 1.96, O 2.05, O 2.30, O 2.54", "next_site_eV": 0.71, "neighbours_there_Å": "O 2.01, O 2.02, O 2.04, O 2.04", "guest_moves_Å": 3.6, "film's_largest_move_Å": 1.3, "lesser_sites_passed": 3}, {"top_eV": 1.84, "neighbours_at_the_top_Å": "O 1.98, O 2.02, O 2.23, O 2.43", "next_site_eV": 0.19, "neighbours_there_Å": "O 1.98, O 2.03, O 2.08, O 2.11", "guest_moves_Å": 2.4, "film's_largest_move_Å": 0.9, "lesser_sites_passed": 1}, {"top_eV": 3.43, "neighbours_at_the_top_Å": "O 1.90, O 2.13, O 2.20, Ga 2.44, Ga 2.89", "next_site_eV": 1.66, "neighbours_there_Å": "O 2.04, O 2.06, O 2.08, O 2.08, O 2.43", "guest_moves_Å": 4.8, "film's_largest_move_Å": 1.2, "lesser_sites_passed": 7}, {"top_eV": 3.67, "neighbours_at_the_top_Å": "O 1.94, O 1.99, O 2.35, O 2.40, Ga 2.46, O 2.60", "next_site_eV": 1.4, "neighbours_there_Å": "O 1.95, O 1.99, O 2.02, O 2.04", "guest_moves_Å": 4.3, "film's_largest_move_Å": 0.8, "lesser_sites_passed": 2}, {"top_eV": 3.49, "neighbours_at_the_top_Å": "O 1.95, O 2.08, O 2.45, O 2.61", "next_site_eV": 0.19, "neighbours_there_Å": "O 1.98, O 2.03, O 2.08, O 2.11", "guest_moves_Å": 4.3, "film's_largest_move_Å": 1.2, "lesser_sites_passed": 3}], "film's_bonds_changed_at_the_end": {"broken": {"Ga–O": 2}, "made": {"Ga–O": 4}}, "lasting_change_in_the_film_eV": -0.85}}, "cell 2": {"search": "24 paths that a learned potential proposed, 734 pulls and 29 bands met 472 sites and 106 converged saddles, in 31,403 force calls, of which the last 1,657 gained little or nothing. It had gone on from a lower site that was found after it first ended.", "barrier_eV": {"r²SCAN": 4.09, "r²SCAN+rVV10": 4.07, "PBEsol": 4.07, "HSE06": 4.34, "DD-PBE0": 4.4}, "r²SCAN": {"lowest_site": {"film's_bonds_changed": {"broken": {"Ga–O": 17}, "made": {"Ga–O": 12}}, "neighbours_Å": "O 1.93, O 1.95, O 2.00, O 2.01", "guest's_Bader_charge_e": 0.82, "cell's_moment_μB": 0, "highest_filled_level": {"over_the_film's_valence_edge_eV": 0.16, "share_on_the_guest": 0.49}, "film's_strain_energy_eV": 3.19, "atoms_within_3.6_Å_of_the_guest_xyz": "O -0.17 -0.56 1.83; O 0.34 0.98 -1.65; O 1.93 -0.05 0.49; O -1.92 0.24 -0.54; Ga -0.45 2.39 -0.72; Ga 1.71 -0.87 2.21; Ga 2.66 -0.60 -1.09; Ga -2.28 -1.00 -1.81; Ga -2.74 1.08 0.94; O 0.95 2.97 0.56; Ga -1.53 -1.62 2.42; Ga 0.39 0.08 -3.28; O -1.99 2.74 0.22; O -3.00 -0.76 1.65; O -1.06 -1.14 -3.17; O 2.07 -0.62 -2.80"}, "highest_top": {"distance_from_the_lowest_site_Å": 3.0, "film's_bonds_changed_since_then": {"broken": {"Ga–O": 6}, "made": {"Ga–O": 2}}, "neighbours_Å": "O 1.88, O 2.17, O 2.32, O 2.35, Ga 2.86", "guest's_Bader_charge_e": 0.76, "cell's_moment_μB": 0, "highest_filled_level": {"over_the_film's_valence_edge_eV": 0.12, "share_on_the_guest": 0.51}, "lowest_empty_level": {"over_the_film's_valence_edge_eV": 1.38, "share_on_the_guest": 0.5}, "film's_strain_energy_eV": 4.59, "atoms_within_3.6_Å_of_the_guest_xyz": "O -0.29 -1.85 -0.13; O -0.45 -0.40 2.08; O 1.45 -0.59 -1.71; O -1.84 -0.10 -1.47; Ga -0.95 1.35 2.06; O -1.90 1.85 0.51; Ga -1.39 -1.91 1.48; Ga 1.38 1.24 -2.15; Ga 2.31 1.30 1.08; O 0.79 2.13 1.78; Ga 0.52 -2.28 -1.93; O 1.91 2.26 -0.76; Ga -3.20 0.95 -0.87; Ga 3.09 -1.15 -1.02; O 2.44 -0.40 2.45; O -0.14 1.62 -3.15; O 3.55 0.18 0.16; O -3.09 -1.29 1.22"}, "hops": [{"top_eV": 4.09, "neighbours_at_the_top_Å": "O 1.88, O 2.17, O 2.32, O 2.35, Ga 2.86", "next_site_eV": 1.16, "neighbours_there_Å": "O 1.94, O 2.02, O 2.05, O 2.13", "guest_moves_Å": 4.1, "film's_largest_move_Å": 0.9, "lesser_sites_passed": 2}, {"top_eV": 3.61, "top_is": "the highest point of a pull or a band, as no saddle converged", "neighbours_at_the_top_Å": "O 1.97, O 2.07, O 2.19, O 2.27, O 2.28, Ga 2.52", "next_site_eV": 2.24, "neighbours_there_Å": "O 1.97, O 1.98, O 2.02, O 2.07, O 2.65", "guest_moves_Å": 2.8, "film's_largest_move_Å": 0.6, "lesser_sites_passed": 1}, {"top_eV": 2.68, "neighbours_at_the_top_Å": "O 1.99, O 2.01, O 2.03, O 2.44, O 2.51, O 2.59, Ga 2.68", "next_site_eV": 2.36, "neighbours_there_Å": "O 1.94, O 1.98, O 2.06, O 2.31, O 2.49, Ga 2.71", "guest_moves_Å": 1.7, "film's_largest_move_Å": 1.2, "lesser_sites_passed": 2}, {"top_eV": 3.81, "neighbours_at_the_top_Å": "O 1.91, O 2.11, O 2.12, O 2.25, Ga 2.44", "next_site_eV": 3.57, "neighbours_there_Å": "O 1.92, O 2.03, O 2.09, O 2.10, Ga 2.51", "guest_moves_Å": 1.5, "film's_largest_move_Å": 0.8}, {"top_eV": 4.06, "neighbours_at_the_top_Å": "O 1.95, O 2.01, O 2.07, O 2.23, O 2.51", "next_site_eV": 2.55, "neighbours_there_Å": "O 1.95, O 1.99, O 2.22, O 2.54, Ga 3.19", "guest_moves_Å": 1.4, "film's_largest_move_Å": 1.3, "lesser_sites_passed": 1}, {"top_eV": 3.76, "neighbours_at_the_top_Å": "O 2.03, O 2.12, O 2.18, O 2.24, Ga 2.46", "next_site_eV": 2.22, "neighbours_there_Å": "O 2.02, O 2.03, O 2.08, O 2.42, O 2.56", "guest_moves_Å": 2.5, "film's_largest_move_Å": 0.5, "lesser_sites_passed": 1}], "film's_bonds_changed_at_the_end": {"broken": {"Ga–O": 4}, "made": {"Ga–O": 6}}, "lasting_change_in_the_film_eV": 1.48}}}, "doubts": ["Some of these results are doubtful; see the notes after them."], "notes_on_the_results": {"doubts": ["In cell 2 the guest leaves the film damaged, so a lower way probably exists, which may be a collective one.", "The search in cell 2 was still finding lower chains or sites near its end."]}, "run_times": ["further relaxations at one charge, in r²SCAN at the searches' cutoff, in our DFT code, 2 runs (106 atoms): 63 to 73 s each on one H100.", "a stretch of the search for hops, in r²SCAN at the searches' cutoff, in our DFT code, 7 runs (106 atoms): 367 to 1,383 s each on one H100.", "searches for saddles and their ends with a learned potential, and not DFT, 6 runs (106 atoms): 400 to 612 s each on one shared H100.", "saddles from proposed paths, in r²SCAN at the searches' cutoff, in our DFT code, 3 runs (106 atoms): 145 to 248 s each on one H100.", "bands that could complete a lower chain, in r²SCAN at the searches' cutoff, in our DFT code, 2 runs (106 atoms): 33 to 47 s each on one H100.", "single points in r²SCAN, with the search for lower states, in our DFT code, 9 runs (105 to 106 atoms): 106 to 1,107 s each on 8 vCPUs (AMD EPYC 9755).", "single points in r²SCAN, then r²SCAN+rVV10, then PBEsol, with the search for lower states, in our DFT code, 6 runs (106 atoms): 232 to 811 s each on 8 vCPUs (AMD EPYC 9755).", "single points in HSE06, then DD-PBE0, with the search for lower states, in our DFT code, 6 runs (106 atoms): 28 to 68 s each on one H100.", "relaxations of the film with the guest taken out, in r²SCAN at the searches' cutoff, in our DFT code, 3 runs (105 atoms): 206 to 368 s each on 4 vCPUs (AMD EPYC 9755)."]}